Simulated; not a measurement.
{"formula": "PrCd2", "space_group": "P6/mmm", "property": "Bader charges", "method": {"name": "r²SCAN, with Bader's analysis of the density", "program": "our DFT code", "known_error": "In our tests on ten compounds of lanthanides with 4f in the core, our DFT code's charge on the lanthanide was 0.03 to 0.08 e higher than VASP's, and no other element's differed by more."}, "notes": ["A Bader charge is not an oxidation state: in a salt it's usually smaller, and in an alloy it also counts how the atoms share the space.", "Our own script averages the atoms' charges, and gives any maximum of the density on a bond between two like atoms of a non-metal or metalloid to those atoms.", "Electrons between the atoms, as in an electride, count as an atom's unless the density has a maximum there.", "The remaining notes are on the crystal's structure and ground state.", "A measured crystal that otherwise matches it is reported with a distortion to a lower symmetry, which the calculated one lacks.", "Pr is calculated as trivalent, with its 4f electrons held in the core, so their moment and levels are left out. Its PAW file is pslibrary's, regenerated with an added f projector that was set by agreement with VASP."], "values": {"mean_charges_e": {"Pr": 1.26, "Cd": -0.63}, "mean_basin_volumes_Å3": {"Pr": 23.9, "Cd": 27.2}}, "structure": {"cell": {"a": 5.037, "c": 3.561}, "sites": [["Pr", "1a", 0, 0, 0], ["Cd", "2d", "1/3", "2/3", 0.5]], "relaxed_in": "r²SCAN", "starting_structure": "a measured one from the Crystallography Open Database"}, "ground_state": {"method": "r²SCAN", "program": "our DFT code", "energy_above_hull_meV_per_atom": 0, "magnetic_order_without_4f_moments": "none"}, "notes_on_the_results": {"notes": ["The remaining notes are on the crystal's structure and ground state.", "The crystal's relaxation began in space group P-3m1 with 3 atoms in the primitive cell, and ended within 0.03 Å of the higher symmetry of space group P6/mmm.", "An estimate puts this formula's other structure higher. It rests on a stored DFT result in VASP's r²SCAN, shifted by a fit to the scale of our DFT code's r²SCAN. Only the shift depends on a structure that a learned potential relaxed."]}, "run_times": {"this_property": ["Our DFT code, r²SCAN single point with Bader charges (3 atoms, 3,087 k-points): 16 s on 4 vCPUs (AMD EPYC)."]}}